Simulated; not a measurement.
{"series": "Core levels after adsorption of HfBr4 on Ru(0001)", "what_changes": "how the surface is ended", "about": "These values are gathered from the members' own records, and the series may have further members that aren't given here. A pair of members is compared in the methods that have both. The methods disagree on it if two put it in opposite orders, each by more than any stated margin, and it's otherwise too close to tell if one is within that margin. Signs are counted likewise. A percentage is null where the mean size is within the margin. Agreement between methods doesn't show that they're right.", "quantities": [{"quantity": "Hf 4f7/2 binding energy from the Fermi level, in eV", "methods_and_checks": ["Plane-wave PAW DFT in VASP 6.6.1, as the difference of total energies with and without a core hole, corrected on a surface for the hole's periodic images. Each functional takes the same structure, which r²SCAN+rVV10 in our DFT code relaxed, mostly from a learned potential's proposal. Each element's binding energies are tied to one measured line, so the functionals' agreement on their size shows little, and it's their changes between members that test them. The runs have a frozen core, and on our test molecules r²SCAN's 2p shifts of Al, Si, P and S were on average 6 to 7% larger than all-electron PySCF's, by up to 0.6 eV, and some metals' were off by as large a share or more. A small shift whose initial- and final-state parts nearly cancel can be off by a larger one. A member with unlike atoms of an element gives the sort that its note names. Unless the quantity names an element, that atom can be of another element from one member to the next, as the one that binds comes first. Outside metals each face has its own zero, its vacuum level, so a change of binding energy between faces includes that of their potentials, and spectra wouldn't show it as it stands. Members can differ in their site and coverage, and their own records have the known errors."], "members": [{"member": "bare Ru(0001)", "note": "4f7/2 of Hf in HfBr4, bonded to 4 Br, and to 4 Ru of the surface; its sort is unchecked against measurements", "r²SCAN": 15.31, "RPBE": 15.19, "PBEsol": 15.13}, {"member": "Ru(0001), with a quarter layer of O in hcp hollows (2×2)", "note": "4f7/2 of Hf in HfBr4, bonded to 4 Br, and to O and 2 Ru of the surface; its own record has a doubt; its sort is unchecked against measurements", "r²SCAN": 15.81, "RPBE": 15.61, "PBEsol": 15.52}], "agreement": {"margin": 0.1, "all methods": {"on_each_member's_sign": {"agree": 2, "disagree": 0}, "on_each_pair's_order": {"agree": 1, "disagree": 0}}, "RPBE against r²SCAN": {"on_each_member's_sign": {"agree": 2, "disagree": 0}, "on_each_pair's_order": {"agree": 1, "disagree": 0}, "mean_difference": -0.16, "mean_absolute_difference_as_percent_of_the_mean_size": 1.0, "mean_absolute_difference_in_changes_between_members_as_percent_of_their_mean_size": 16.0}, "PBEsol against r²SCAN": {"on_each_member's_sign": {"agree": 2, "disagree": 0}, "on_each_pair's_order": {"agree": 1, "disagree": 0}, "mean_difference": -0.235, "mean_absolute_difference_as_percent_of_the_mean_size": 1.5, "mean_absolute_difference_in_changes_between_members_as_percent_of_their_mean_size": 22.0}}}, {"quantity": "shift from free HfBr4's Hf bonded to 4 Br, in eV", "methods_and_checks": ["Plane-wave PAW DFT in VASP 6.6.1, as the difference of total energies with and without a core hole, corrected on a surface for the hole's periodic images. Each functional takes the same structure, which r²SCAN+rVV10 in our DFT code relaxed, mostly from a learned potential's proposal. Each element's binding energies are tied to one measured line, so the functionals' agreement on their size shows little, and it's their changes between members that test them. The runs have a frozen core, and on our test molecules r²SCAN's 2p shifts of Al, Si, P and S were on average 6 to 7% larger than all-electron PySCF's, by up to 0.6 eV, and some metals' were off by as large a share or more. A small shift whose initial- and final-state parts nearly cancel can be off by a larger one. A member with unlike atoms of an element gives the sort that its note names. Unless the quantity names an element, that atom can be of another element from one member to the next, as the one that binds comes first. Outside metals each face has its own zero, its vacuum level, so a change of binding energy between faces includes that of their potentials, and spectra wouldn't show it as it stands. Members can differ in their site and coverage, and their own records have the known errors."], "members": [{"member": "bare Ru(0001)", "note": "4f7/2 of Hf in HfBr4, bonded to 4 Br, and to 4 Ru of the surface; counted from free HfBr4's Hf bonded to 4 Br; its sort is unchecked against measurements", "r²SCAN": -3.53, "RPBE": -3.42, "PBEsol": -3.19}, {"member": "Ru(0001), with a quarter layer of O in hcp hollows (2×2)", "note": "4f7/2 of Hf in HfBr4, bonded to 4 Br, and to O and 2 Ru of the surface; counted from free HfBr4's Hf bonded to 4 Br; its own record has a doubt; its sort is unchecked against measurements", "r²SCAN": -2.86, "RPBE": -2.84, "PBEsol": -2.67}], "agreement": {"margin": 0.1, "all methods": {"on_each_member's_sign": {"agree": 2, "disagree": 0}, "on_each_pair's_order": {"agree": 1, "disagree": 0}}, "RPBE against r²SCAN": {"on_each_member's_sign": {"agree": 2, "disagree": 0}, "on_each_pair's_order": {"agree": 1, "disagree": 0}, "mean_difference": 0.065, "mean_absolute_difference_as_percent_of_the_mean_size": 2.0, "mean_absolute_difference_in_changes_between_members_as_percent_of_their_mean_size": 13.4}, "PBEsol against r²SCAN": {"on_each_member's_sign": {"agree": 2, "disagree": 0}, "on_each_pair's_order": {"agree": 1, "disagree": 0}, "mean_difference": 0.265, "mean_absolute_difference_as_percent_of_the_mean_size": 8.3, "mean_absolute_difference_in_changes_between_members_as_percent_of_their_mean_size": 22.4}}}, {"quantity": "Br 3d5/2 binding energy from the Fermi level, in eV", "methods_and_checks": ["Plane-wave PAW DFT in VASP 6.6.1, as the difference of total energies with and without a core hole, corrected on a surface for the hole's periodic images. Each functional takes the same structure, which r²SCAN+rVV10 in our DFT code relaxed, mostly from a learned potential's proposal. Each element's binding energies are tied to one measured line, so the functionals' agreement on their size shows little, and it's their changes between members that test them. The runs have a frozen core, and on our test molecules r²SCAN's 2p shifts of Al, Si, P and S were on average 6 to 7% larger than all-electron PySCF's, by up to 0.6 eV, and some metals' were off by as large a share or more. A small shift whose initial- and final-state parts nearly cancel can be off by a larger one. A member with unlike atoms of an element gives the sort that its note names. Unless the quantity names an element, that atom can be of another element from one member to the next, as the one that binds comes first. Outside metals each face has its own zero, its vacuum level, so a change of binding energy between faces includes that of their potentials, and spectra wouldn't show it as it stands. Members can differ in their site and coverage, and their own records have the known errors."], "members": [{"member": "bare Ru(0001)", "note": "3d5/2 of Br in HfBr4, bonded to Hf, and to 3 Ru of the surface; its sort is unchecked against measurements", "r²SCAN": 69.7, "RPBE": 69.75, "PBEsol": 69.74}, {"member": "Ru(0001), with a quarter layer of O in hcp hollows (2×2)", "note": "3d5/2 of Br in HfBr4, bonded to Hf, and to 3 Ru of the surface; its own record has a doubt; its sort is unchecked against measurements", "r²SCAN": 69.36, "RPBE": 69.43, "PBEsol": 69.44}], "agreement": {"margin": 0.1, "all methods": {"on_each_member's_sign": {"agree": 2, "disagree": 0}, "on_each_pair's_order": {"agree": 1, "disagree": 0}}, "RPBE against r²SCAN": {"on_each_member's_sign": {"agree": 2, "disagree": 0}, "on_each_pair's_order": {"agree": 1, "disagree": 0}, "mean_difference": 0.06, "mean_absolute_difference_as_percent_of_the_mean_size": 0.1, "mean_absolute_difference_in_changes_between_members_as_percent_of_their_mean_size": 5.9}, "PBEsol against r²SCAN": {"on_each_member's_sign": {"agree": 2, "disagree": 0}, "on_each_pair's_order": {"agree": 1, "disagree": 0}, "mean_difference": 0.06, "mean_absolute_difference_as_percent_of_the_mean_size": 0.1, "mean_absolute_difference_in_changes_between_members_as_percent_of_their_mean_size": 11.8}}}, {"quantity": "shift from free HfBr4's Br bonded to Hf, in eV", "methods_and_checks": ["Plane-wave PAW DFT in VASP 6.6.1, as the difference of total energies with and without a core hole, corrected on a surface for the hole's periodic images. Each functional takes the same structure, which r²SCAN+rVV10 in our DFT code relaxed, mostly from a learned potential's proposal. Each element's binding energies are tied to one measured line, so the functionals' agreement on their size shows little, and it's their changes between members that test them. The runs have a frozen core, and on our test molecules r²SCAN's 2p shifts of Al, Si, P and S were on average 6 to 7% larger than all-electron PySCF's, by up to 0.6 eV, and some metals' were off by as large a share or more. A small shift whose initial- and final-state parts nearly cancel can be off by a larger one. A member with unlike atoms of an element gives the sort that its note names. Unless the quantity names an element, that atom can be of another element from one member to the next, as the one that binds comes first. Outside metals each face has its own zero, its vacuum level, so a change of binding energy between faces includes that of their potentials, and spectra wouldn't show it as it stands. Members can differ in their site and coverage, and their own records have the known errors."], "members": [{"member": "bare Ru(0001)", "note": "3d5/2 of Br in HfBr4, bonded to Hf, and to 3 Ru of the surface; counted from free HfBr4's Br bonded to Hf; its sort is unchecked against measurements", "r²SCAN": -1.43, "RPBE": -1.47, "PBEsol": -1.27}, {"member": "Ru(0001), with a quarter layer of O in hcp hollows (2×2)", "note": "3d5/2 of Br in HfBr4, bonded to Hf, and to 3 Ru of the surface; counted from free HfBr4's Br bonded to Hf; its own record has a doubt; its sort is unchecked against measurements", "r²SCAN": -1.61, "RPBE": -1.64, "PBEsol": -1.44}], "agreement": {"margin": 0.1, "all methods": {"on_each_member's_sign": {"agree": 2, "disagree": 0}, "on_each_pair's_order": {"agree": 1, "disagree": 0}}, "RPBE against r²SCAN": {"on_each_member's_sign": {"agree": 2, "disagree": 0}, "on_each_pair's_order": {"agree": 1, "disagree": 0}, "mean_difference": -0.035, "mean_absolute_difference_as_percent_of_the_mean_size": 2.3, "mean_absolute_difference_in_changes_between_members_as_percent_of_their_mean_size": 5.6}, "PBEsol against r²SCAN": {"on_each_member's_sign": {"agree": 2, "disagree": 0}, "on_each_pair's_order": {"agree": 1, "disagree": 0}, "mean_difference": 0.165, "mean_absolute_difference_as_percent_of_the_mean_size": 10.9, "mean_absolute_difference_in_changes_between_members_as_percent_of_their_mean_size": 5.6}}}, {"quantity": "shift from the substrate's own line, of a surface atom that the species has changed, in eV", "methods_and_checks": ["Plane-wave PAW DFT in VASP 6.6.1, as the difference of total energies with and without a core hole, corrected on a surface for the hole's periodic images. Each functional takes the same structure, which r²SCAN+rVV10 in our DFT code relaxed, mostly from a learned potential's proposal. Each element's binding energies are tied to one measured line, so the functionals' agreement on their size shows little, and it's their changes between members that test them. The runs have a frozen core, and on our test molecules r²SCAN's 2p shifts of Al, Si, P and S were on average 6 to 7% larger than all-electron PySCF's, by up to 0.6 eV, and some metals' were off by as large a share or more. A small shift whose initial- and final-state parts nearly cancel can be off by a larger one. A member with unlike atoms of an element gives the sort that its note names. Unless the quantity names an element, that atom can be of another element from one member to the next, as the one that binds comes first. Outside metals each face has its own zero, its vacuum level, so a change of binding energy between faces includes that of their potentials, and spectra wouldn't show it as it stands. Members can differ in their site and coverage, and their own records have the known errors."], "members": [{"member": "bare Ru(0001)", "note": "3d5/2 of surface Ru bonded to 9 Ru, and to Hf and Br of the species; its sort is unchecked against measurements", "r²SCAN": -0.32, "RPBE": -0.31, "PBEsol": -0.3}, {"member": "Ru(0001), with a quarter layer of O in hcp hollows (2×2)", "note": "3d5/2 of surface Ru bonded to 9 Ru, and to Br and Hf of the species; its own record has a doubt; its sort is unchecked against measurements", "r²SCAN": -0.22, "RPBE": -0.21, "PBEsol": -0.19}], "agreement": {"margin": 0.1, "all methods": {"on_each_member's_sign": {"agree": 2, "disagree": 0}, "on_each_pair's_order": {"agree": 0, "disagree": 0, "too_close_to_tell": 1}}, "RPBE against r²SCAN": {"on_each_member's_sign": {"agree": 2, "disagree": 0}, "on_each_pair's_order": {"agree": 0, "disagree": 0, "too_close_to_tell": 1}, "mean_difference": 0.01, "mean_absolute_difference_as_percent_of_the_mean_size": 3.7, "mean_absolute_difference_in_changes_between_members_as_percent_of_their_mean_size": null}, "PBEsol against r²SCAN": {"on_each_member's_sign": {"agree": 2, "disagree": 0}, "on_each_pair's_order": {"agree": 0, "disagree": 0, "too_close_to_tell": 1}, "mean_difference": 0.025, "mean_absolute_difference_as_percent_of_the_mean_size": 9.3, "mean_absolute_difference_in_changes_between_members_as_percent_of_their_mean_size": null}}}]}